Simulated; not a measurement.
{"formula": "Rb2Be2Si2O7", "space_group": "Pnn2", "property": "Seebeck coefficient against doping and temperature", "of": {"carriers": "electrons"}, "method": {"name": "Boltzmann equation at a constant relaxation time, on r²SCAN's bands with spin–orbit coupling", "program": "The DFT code and BoltzTraP2 26.3.1", "known_error": "In our only tests with gaps over 1 eV in r²SCAN, on three oxides and TiCoSb, whose gaps reach 2.2 eV, it fell short of all 14 measured coefficients, typically by a third. Our checks add no k-points between the lines that a note describes, so a value can occasionally be off by several times what they show, above all where many bands cross near an edge, as in a supercell."}, "notes": ["Each mass is that of one parabolic band with as many electrons and the same conductivity or Seebeck coefficient.", "The values without an axis are for grains of all orientations side by side.", "While one sign of carrier conducts, the coefficient depends on how the relaxation time changes with energy, and not on its length. The second set of values has scattering in proportion to the density of states, which in doped crystals missed measurements by more, nearly always falling short, and sometimes had the wrong sign.", "The highest power factor is sought among the dopings of 10¹⁷ to 10²¹ per cm³ that give the coefficient the carriers' own sign, and leave the Fermi level within 0.5 eV of the gap.", "Doping only moves the Fermi level in the static crystal's bands, which is crude at 10²¹ per cm³. Phonon drag and polarons are left out, and whether the crystal can be so doped or so heated isn't calculated.", "The remaining notes are on the crystal's structure and ground state.", "The gap in r²SCAN is typically 20 to 30% too narrow, by our tests."], "structure": {"cell": {"a": 5.146, "b": 8.307, "c": 8.917}, "sites": [["Rb", "2a", 0, 0, 0], ["Rb", "2b", 0, 0.5, 0.0518], ["Be", "4c", 0.0026, 0.257, 0.6869], ["Si", "4c", 0.0022, 0.1976, 0.3561], ["O", "2a", 0, 0, 0.3665], ["O", "4c", 0.0765, 0.2634, 0.5208], ["O", "4c", 0.215, 0.2461, 0.8064], ["O", "4c", 0.2166, 0.2499, 0.2334]], "relaxed_in": "r²SCAN", "starting_structure": "a calculated one from the Materials Project"}, "values": {"net_doping_per_cm3": [1e+18, 1e+19, 1e+20, 1e+21], "seebeck_coefficient_microvolt_per_K": {"300 K": [-404, -213, -68, null], "600 K": [-494, -298, -124, null], "900 K": [-547, -350, -166, null]}, "seebeck_coefficient_with_scattering_by_density_of_states_microvolt_per_K": {"300 K": [-359, -172, -45, null], "600 K": [-447, -253, -88, null], "900 K": [-499, -302, -124, null]}, "seebeck_coefficient_by_axis_microvolt_per_K": {"a": {"300 K": [-404, -213, -68, null], "600 K": [-494, -298, -124, null], "900 K": [-547, -350, -166, null]}, "b": {"300 K": [null, null, -69, null], "600 K": [null, -298, -123, null], "900 K": [-547, -350, -166, null]}, "c": {"300 K": [null, null, -68, null], "600 K": [null, null, -124, null], "900 K": [-547, -350, -166, null]}}, "conductivity_over_relaxation_time_1e18_per_ohm_m_s": {"300 K": [null, null, 5.4, null], "600 K": [0.055, 0.55, 5.3, null], "900 K": [0.053, 0.53, 5.2, null]}, "conductivity_over_relaxation_time_by_axis_1e18_per_ohm_m_s": {"a": {"300 K": [0.053, 0.52, 5.1, null], "600 K": [0.051, 0.51, 5.0, null], "900 K": [0.05, 0.5, 4.9, null]}, "b": {"300 K": [null, null, 6.0, null], "600 K": [null, 0.6, 5.9, null], "900 K": [0.059, 0.59, 5.7, null]}, "c": {"300 K": [null, null, 5.2, null], "600 K": [null, null, 5.1, null], "900 K": [0.051, 0.51, 5.0, null]}}, "fermi_level_above_the_conduction_band_bottom_eV": {"300 K": [-0.06, 0.01, 0.15, null], "600 K": [-0.17, -0.04, 0.14, null], "900 K": [-0.3, -0.12, 0.11, null]}, "conductivity_mass_in_electron_masses": {"300 K": [null, null, 0.52, null], "600 K": [0.52, 0.52, 0.53, null], "900 K": [0.53, 0.53, 0.54, null]}, "seebeck_mass_in_electron_masses": {"300 K": [0.5, 0.5, 0.5, null], "600 K": [0.5, 0.5, 0.51, null], "900 K": [0.51, 0.51, 0.51, null]}, "highest_power_factor_over_relaxation_time_1e10_W_per_m_K2_s": {"300 K": null, "600 K": 8.2, "900 K": 15}, "doping_at_that_power_factor_per_cm3": {"300 K": null, "600 K": 9e+19, "900 K": 2e+20}, "seebeck_coefficient_at_that_power_factor_microvolt_per_K": {"300 K": null, "600 K": -134, "900 K": -130}, "gap_of_these_bands_eV": 5.1}, "ground_state": {"method": "r²SCAN", "program": "dft", "energy_above_hull_meV_per_atom": 2, "magnetic_order": "none"}, "notes_on_the_results": {"notes": ["The bands have a gap of 5.10 eV, against a gap of 5.10 eV without spin–orbit coupling.", "Within 0.3 eV of their bottom, the conduction bands have minima at Γ (one valley).", "The sums count the calculated bands' states within 1.2 eV of the band edges, with BoltzTraP2's limit on the Fermi function's argument (fd._FD_XMAX) set to 60. For the second set, our script finds the mean squared velocity at each energy in bins of 0.005 meV, on up to eight randomly shifted k-meshes.", "BoltzTraP2 interpolated the bands from 233 k-points that symmetry leaves distinct, and misses further points near the edges by about 1 meV. The crystal's lattice planes lie up to 8.9 Å apart, so each k-point near a band edge was put on a line of 12 across the zone, at right angles to those planes. As a check, the sums were repeated with lines of half as many, and with a Fourier series that is smoother from one line to the next, each time with other random shifts. That changes the given tables of Seebeck coefficients and conductivities by 5% or less, with a coefficient's size taken as at least 86 μV/K and at most 500. Any that it changes by over 5%, or doesn't give, is null, as is an axis's coefficient wherever its conductivity is. So is any mass or power factor that rests on one, or itself changes by over 10%, or whose best doping isn't settled.", "A Seebeck coefficient is also null where the Fermi level would lie over 0.5 eV beyond the gap, which wasn't calculated."]}, "run_times": {"this_property": ["r²SCAN+SOC single point with band energies, 3 runs (26 atoms, 24 k-points): from 43 s (bands at 28 k-points) to 92 s (bands at 45 k-points) on 16 vCPUs (Intel Xeon), summing to 3.0 min.", "r²SCAN+SOC single point with band energies (26 atoms, 24 k-points, bands at 161 k-points): 3.4 min on 16 vCPUs (Intel Xeon).", "BoltzTraP2, band interpolation and Boltzmann transport, 3 runs (26 atoms, 30 bands): from 20 s to 24 s (both of those: 233 irreducible k-points) on 4 vCPUs (AMD EPYC), summing to 66 s.", "BoltzTraP2, band interpolation and search for valleys (26 atoms, 30 bands, 78 irreducible k-points): 2 s on 4 vCPUs (AMD EPYC).", "Together these used 1.8 vCPU-hours."]}}